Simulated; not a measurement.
{"formula": "SrVGe3", "space_group": "P6_3/mmc", "property": "Bader charges", "method": {"name": "r²SCAN, with Bader's analysis of the density", "program": "our DFT code", "known_error": "In our tests on over 100 crystals, our DFT code's and VASP's mean charges of an element differed by 0.01 e in the median, and by about 0.3 e at most, in perchlorates, where our DFT code's match a calculation with all the electrons."}, "notes": ["A Bader charge is not an oxidation state: in a salt it's usually smaller, and in an alloy it also counts how the atoms share the space.", "Our own script averages the atoms' charges, and gives any maximum of the density on a bond between two like atoms of a non-metal or metalloid to those atoms.", "Electrons between the atoms, as in an electride, count as an atom's unless the density has a maximum there."], "caution": "The crystal's structure or ground state is in some doubt; see the notes after the results.", "values": {"mean_charges_e": {"Sr": 1.34, "V": 0.89, "Ge": -0.74}, "mean_basin_volumes_Å3": {"Sr": 17.3, "V": 11.9, "Ge": 23.1}}, "structure": {"cell": {"a": 6.257, "c": 5.815}, "sites": [["Sr", "2c", "1/3", "2/3", 0.25], ["V", "2a", 0, 0, 0], ["Ge", "6h", 0.8052, 0.6104, 0.25]], "relaxed_in": "r²SCAN", "starting_structure": "a calculated one from the Alexandria database"}, "ground_state": {"method": "r²SCAN", "program": "our DFT code", "energy_above_hull_meV_per_atom": 70, "magnetic_order": "antiferromagnetic"}, "notes_on_the_results": {"notes": ["The remaining notes are on the crystal's structure and ground state.", "Only some starts reach its moments, and DFT often gives such a metal moments that the real one lacks, so this one's may not be real."]}, "run_times": {"this_property": ["Our DFT code, r²SCAN single point with Bader charges (20 atoms, 288 k-points, spin-polarised): 52 s on 16 vCPUs (AMD EPYC)."]}}